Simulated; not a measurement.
{"formula": "Sr4P2O", "space_group": "I4/mmm", "property": "band gap", "method": {"name": "HSE06, without phonons or spin–orbit coupling, but for the values that name the coupling", "program": "dft", "known_error": "In our tests on 150 semiconductors to which it gave 1 to 4 eV, HSE06 missed the measured gap by 0.3 eV on average, and was up to about 1 eV too narrow in ionic ones."}, "notes": ["Coordinates of k are in the reciprocal axes of the conventional cell."], "structure": {"cell": {"a": 4.785, "c": 15.935}, "sites": [["Sr", "4c", 0, 0.5, 0], ["Sr", "4e", 0, 0, 0.1748], ["P", "4e", 0, 0, 0.3648], ["O", "2a", 0, 0, 0]], "relaxed_in": "r²SCAN+rVV10", "starting_structure": "a calculated one from the Materials Project"}, "values": {"band_gap_eV": 1.92, "gap_type": "indirect", "valence_top_at": "Γ", "conduction_bottom_at": "zone-boundary point k = (0, 0, 1)", "least_direct_gap_eV": 1.97, "least_direct_gap_at": "zone-boundary point k = (0, 0, 1)", "band_gap_with_spin_orbit_eV": 1.91}, "ground_state": {"method": "r²SCAN+rVV10", "program": "dft", "energy_above_hull_meV_per_atom": 0, "band_gap_eV": 1.52, "magnetic_order": "none"}, "notes_on_the_results": {"notes": ["The gap with spin–orbit coupling is HSE06's, less the 0.01 eV that the coupling takes from the gap in r²SCAN on this structure."]}, "run_times": {"this_property": ["HSE06 single point with band energies (7 atoms, 75 k-points, bands at 1 k-point): 13 s on 16 vCPUs (AMD EPYC).", "r²SCAN single point, 2 runs (7 atoms): 2 s (75 k-points) and 4 s (243 k-points) on 4 vCPUs (AMD EPYC).", "r²SCAN single point with band energies, 2 runs (7 atoms, 75 k-points): 5 s (bands at 6 k-points) and 6 s (bands at 39 k-points) on 4 vCPUs.", "r²SCAN+SOC single point with band energies (7 atoms, 75 k-points, with a search for the band edges): 15 s on 16 vCPUs (AMD EPYC).", "Together these used 8.6 vCPU-minutes.", "Of these, the runs added for a study of the band edges with spin–orbit coupling used 5.1 vCPU-minutes."]}}